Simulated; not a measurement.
{"formula": "Ba3AgRu2O9", "space_group": "P-3m1", "property": "plasma frequency and Fermi velocity", "method": {"name": "r²SCAN", "program": "The DFT code and BoltzTraP2 26.3.1", "known_error": "In our tests on 28 metals, its plasma frequencies missed the measured ones by 13% in the median and were mostly too high, most of all in the magnets Fe and FeSn, at 1.7 and 2.6 times the measured."}, "notes": ["BoltzTraP2 interpolated the bands from 424 irreducible k-points. The sums over the Fermi surface are at 300 K, without spin–orbit coupling. The plasma frequency is Drude's, unscreened. All electrons are taken to have one mean free path λ, which isn't calculated. Correlations that make electrons heavier are left out.", "These are the figures of the magnetic order that is given, and can change much with that order.", "The remaining notes are on the crystal's structure and ground state.", "Without a U, r²SCAN can turn an insulating oxide or halide with moments into a metal.", "r²SCAN can give a metal moments that are too large, or that the real one lacks, and can choose the wrong order."], "caution": "The crystal's structure or ground state is in some doubt; see the notes after the results.", "structure": {"cell": {"a": 5.784, "c": 7.256}, "sites": [["Ag", "1a", 0, 0, 0], ["Ba", "1b", 0, 0, 0.5], ["Ba", "2d", "1/3", "2/3", 0.1732], ["Ru", "2d", "1/3", "2/3", 0.6647], ["O", "3f", 0.5, 0, 0.5], ["O", "6i", 0.1772, 0.8228, 0.8047]], "relaxed_in": "r²SCAN", "starting_structure": "a calculated one from the Alexandria database"}, "values": {"plasma_frequency_eV": 1.11, "rms_fermi_velocity_1e5_m_per_s": 1.2, "resistivity_times_mean_free_path_1e-16_ohm_m2": 53.2, "lowest_plasma_frequency_eV": 0.22, "highest_plasma_frequency_eV": 1.35, "resistivity_times_mean_free_path_along_best_axis_1e-16_ohm_m2": 36.1, "resistivity_times_mean_free_path_along_worst_axis_1e-16_ohm_m2": null}, "ground_state": {"method": "r²SCAN", "program": "dft", "energy_above_hull_meV_per_atom": 6, "magnetic_order": "antiferromagnetic"}, "notes_on_the_results": {"notes": ["The plasma frequency is 1.35 eV in the ab plane and 0.22 along c, with a root mean square of 1.11. On their own k-mesh, these sums have 0.46 states per eV and atom at the Fermi level.", "The resistivity times λ is 36.1 × 10⁻¹⁶ Ω m² in the ab plane and 1000 along c, with a harmonic mean of 53.2. A product of over 999 isn't given as a value, since it is only rough, and the k-mesh's noise can make it far too low.", "The remaining notes are on the crystal's structure and ground state.", "The ground state's Fermi level lies about 0.2 eV below a gap of about 1.0 eV, with 2 holes between them for every 30 atoms.", "The ground state leaves out spin–orbit coupling, which is strong on Ru, and can change or remove the moments, and with them the order and any gap."]}, "run_times": {"this_property": ["r²SCAN single point with band energies, 8 runs (30 atoms, 243 k-points, spin-polarised): from 31 s (bands at 31 k-points) to 2.6 min (bands at 320 k-points) on 16 vCPUs (AMD EPYC), summing to 13 min.", "BoltzTraP2, band interpolation and Boltzmann transport, 4 runs (30 atoms): from 5 s (16 bands, 31 irreducible k-points) to 7 s (18 bands, 424 irreducible k-points) on 4 vCPUs (AMD EPYC), summing to 22 s.", "Together these used 3.5 vCPU-hours."]}}